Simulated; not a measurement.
{"formula": "Ag2VI3O11", "space_group": "Pbca", "property": "a calculation that gave no result", "of": "each d shell's own U and V, and the gap and moments with them", "method": {"name": "linear response for U and V, starting from the crystal as relaxed in r²SCAN+rVV10", "program": "dft", "settings": {"element": "V"}, "in_general": "U, the repulsion within a d shell, and V, that with the ligands' p shells, come from their occupations' response to shifted levels, self-consistently in PBEsol, on the ground state's structure and magnetic order. A U belongs to its functional and orbitals, here the 2+ ions'. Gaps missed measured ones by 0.7 eV on average. A 3d oxide's valence top can be falsely O p, as in LiCoO₂. The DFT code calculates the states, their responses and each U and V. Our own scripts take means, gaps and orbitals' shares from its outputs, and the middle of any V that it gives only as a range."}, "notes": ["Its times may leave out other runs that it had begun."], "structure": {"cell": {"a": 7.051, "b": 34.616, "c": 7.718}, "sites": [["Ag", "8c", 0.0482, 0.0821, 0.2363], ["Ag", "8c", 0.0458, 0.2387, 0.7816], ["V", "8c", 0.0406, 0.5819, 0.7823], ["I", "8c", 0.19, 0.6831, 0.0537], ["I", "8c", 0.1995, 0.6492, 0.5356], ["I", "8c", 0.2477, 0.0063, 0.0188], ["O", "8c", 0.0177, 0.121, 0.8743], ["O", "8c", 0.051, 0.6887, 0.4674], ["O", "8c", 0.0535, 0.5299, 0.8982], ["O", "8c", 0.0547, 0.038, 0.9518], ["O", "8c", 0.0704, 0.1865, 0.4116], ["O", "8c", 0.0814, 0.6066, 0.9556], ["O", "8c", 0.1834, 0.69, 0.8193], ["O", "8c", 0.2001, 0.6215, 0.3343], ["O", "8c", 0.2154, 0.5314, 0.2254], ["O", "8c", 0.2288, 0.7333, 0.1075], ["O", "8c", 0.2339, 0.0748, 0.6925]], "relaxed_in": "r²SCAN+rVV10", "starting_structure": "a measured one from the Crystallography Open Database"}, "notes_on_the_results": {"notes": ["The calculation needed more memory than a run is given here."]}, "run_times": {"this_calculation": ["PBEsol+U+V self-consistent Hubbard parameters by DFPT with ground states and bands, out of memory (136 atoms, 4 k-points, 4-point q-mesh): 4.7 h on 60 vCPUs (AMD EPYC)."]}}